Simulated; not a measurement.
{"formula": "Ba4IrO6", "space_group": "R-3c", "property": "thermal expansion", "method": {"name": "the quasi-harmonic approximation to first order (Grüneisen's relation), by finite displacements in r²SCAN", "program": "The DFT code for the forces and stresses, with our own scripts for the phonons and their sums", "known_error": "In our test of r²SCAN on 31 insulators without moments, mostly simple and all bonded in three dimensions, the mean coefficient near 300 K was typically 9% from the measured one, and nine in ten were within 20%, while the seven whose axes were compared, all uniaxial, were typically 1 × 10⁻⁶/K off along an axis and 4 at worst, which a crystal that expands more may exceed."}, "notes": ["The phonons are frozen waves at one special wavevector, in a supercell of 44 atoms, with the crystal pulled and pushed by up to 0.8%.", "The modes and the stiffness are kept as at 0 K, so above 300 K a real crystal's coefficient usually rises further than these do.", "The full quasi-harmonic approximation, which lets the crystal soften as it swells, tends to overshoot in insulators. Here the full approximation takes each frequency as a straight line in the strain. In our test on seven cubic crystals, a fifth to a third of its rise over the first-order value came from that simplification.", "The listed modes are at the volume of 0 K, and their Grüneisen parameters are for pressure from all sides. A single mode's is less sure than a group's, above all at a low frequency.", "Left out are defects, melting and other changes of phase, and any anharmonicity beyond the modes' shift with strain.", "The spins are held in their order of 0 K at every temperature, so the change of volume as that order is lost, as in Invar, is left out too, as is their heat capacity.", "Heat's excitation of an ion's low-lying d or f levels isn't calculated, so where such levels are unequally filled the axes can be far off.", "A mean coefficient is over the directions, and at one temperature unless a range is named. The bulk moduli are Reuss's bound. Those at 0 and 300 K are the static lattice's at those temperatures' volumes, so they have only the softening that comes from swelling. The modes are grouped by frequency, and their Grüneisen parameters are weighted by heat capacity. Those, the thermal pressures and any compliances are at the volume of 0 K with zero-point motion, and the mean coefficient is the thermal pressure over three times the modulus there.", "Wavevectors q are in the reciprocal axes of the conventional cell.", "The values leave out spin–orbit coupling.", "The remaining notes are on the crystal's structure and ground state.", "The magnetic orders were compared without spin–orbit coupling, which is strong on Ir, and can change which is lowest.", "r²SCAN can choose the wrong magnetic order, or give one to a crystal that really has none."], "caution": "Some of these results are doubtful; see the notes after them.", "structure": {"cell": {"a": 10.257, "c": 12.625}, "sites": [["Ba", "6a", 0, 0, 0.25], ["Ba", "18e", 0.3674, 0, 0.25], ["Ir", "6b", 0, 0, 0], ["O", "36f", 0.0219, 0.1764, 0.4065]], "relaxed_in": "r²SCAN", "starting_structure": "a calculated one from the Materials Project"}, "values": {"mean_linear_expansion_at_300_K_1e-6_per_K": 11.9, "expansion_by_axis_at_300_K_1e-6_per_K": {"a": 13.3, "b": 13.3, "c": 8.9}, "thermal_pressure_by_axis_at_300_K_MPa_per_K": {"a": 3.0, "b": 3.0, "c": 2.9}, "compliances_at_0_K_per_TPa": {"S11 + S12": 6.29, "S13": -1.98, "S33": 7.13}, "mean_linear_expansion_by_temperature_1e-6_per_K": {"100 K": 7.5, "200 K": 10.7, "300 K": 11.9, "400 K": 12.4, "500 K": 12.6, "700 K": 12.9, "1000 K": 13.0, "1300 K": null}, "mean_linear_expansion_from_300_to_1000_K_1e-6_per_K": 12.7, "fully_quasi_harmonic_expansion_at_300_K_1e-6_per_K": 12.7, "mean_gruneisen_parameter_at_300_K": 1.46, "mean_frequency_by_half_of_the_modes_cm-1": {"lower": 110, "upper": 368}, "gruneisen_parameter_by_half_of_the_modes": {"lower": 1.8, "upper": 1.1}, "part_of_mean_expansion_by_half_of_the_modes_1e-6_per_K": {"lower": 8.0, "upper": 3.9}, "thermal_pressure_at_300_K_MPa_per_K": 3.0, "zero_point_swelling_percent_of_volume": 0.57, "volume_at_300_K_Å3_per_atom": 17.66, "density_at_300_K_g_per_cm3": 7.16, "static_bulk_modulus_GPa": 87, "bulk_modulus_at_0_K_GPa": 85, "bulk_modulus_at_300_K_GPa": 82, "heat_capacity_at_constant_pressure_at_300_K_J_per_K_mol_atoms": 22.1, "specific_heat_at_300_K_J_per_g_K": 0.291, "calculated_wavevectors": [{"at": "q = (0, 1/2, 1)", "modes_as_cm-1_and_gruneisen_parameter": [[48, 1.3], [53, 3.5], [64, 1.4], [66, 1.4], [69, 2.2], [71, 1.8], [72, 1.3], [75, 1.6], [77, 2.0], [78, 1.2], [87, 1.6], [92, 2.2], [92, 2.8], [92, 1.7], [100, 1.5], [100, 2.2], [104, 1.6], [105, 1.4], [108, 1.6], [119, 1.2], [120, 1.2], [124, 1.3], [124, 2.2], [131, 2.3], [137, 1.0], [139, 1.4], [140, 2.5], [146, 0.8], [163, 1.2], [166, 1.6], [179, 2.67], [181, 2.57], [219, 1.83], [236, 1.64], [241, 1.72], [270, 1.66], [270, 1.24], [278, 0.88], [284, 1.07], [290, 1.17], [301, 1.3], [311, 1.34], [313, 1.14], [319, 0.96], [331, 1.28], [332, 0.99], [338, 1.35], [350, 0.86], [367, 0.99], [367, 1.08], [368, 0.65], [373, 1.17], [389, 1.25], [390, 0.6], [397, 1.15], [408, 1.15], [417, 0.9], [418, 0.97], [428, 0.98], [429, 0.69], [441, 1.08], [459, 1.07], [498, 0.79], [498, 0.45], [515, 0.9], [519, 0.7]]}]}, "ground_state": {"method": "r²SCAN", "program": "dft", "energy_above_hull_meV_per_atom": 0, "magnetic_order": "antiferromagnetic"}, "notes_on_the_results": {"notes": ["The wavevectors were chosen by the learned potential PET-OMat, which gives 16.6 × 10⁻⁶/K for the mean coefficient at 300 K, on a structure that the potential relaxed and DFT didn't. DFT's coefficient is far from that, so how much is missed by sampling so few wavevectors isn't known.", "By 1300 K its length along an axis has changed by over 1.7%, beyond which this first-order theory isn't trusted. At face value, and if the crystal stays solid, its mean coefficient is 13.0 × 10⁻⁶/K at 1300 K, which isn't counted as a result.", "The Grüneisen parameter of each group of modes may be off by 0.4 or more.", "No mode at these wavevectors has a negative Grüneisen parameter.", "In DFT the crystal has no imaginary mode at the wavevectors that were calculated for these numbers, near the volume that zero-point motion gives it. It is stable throughout the zone in the learned potential PET-OMat, on a structure that the potential relaxed and DFT didn't.", "A separate calculation of its harmonic spectrum, by frozen waves, found no imaginary mode at its own wavevectors.", "The remaining notes are on the crystal's structure and ground state.", "A distortion to a lower symmetry strains the crystal by up to 0.7% and shifts atoms by up to 0.04 Å, which is averaged out in the structure that is given.", "The ground state's band edges weren't searched for again with spin–orbit coupling, so its gap with that may be too wide.", "Without a U, the gap in r²SCAN of a compound with moments on an open d shell can be several times too narrow."]}, "run_times": {"this_property": ["The learned potential PET-OMat, relaxation, and quasi-harmonic phonons in supercells (22-atom unit cell): 2.4 min on 4 vCPUs (Intel Xeon).", "r²SCAN single point, 118 runs (44 atoms, spin-polarised): from 28 s (72 k-points) to 3.9 min (64 k-points) on 16 vCPUs, summing to 3.4 h.", "Together these used 54 vCPU-hours."]}}